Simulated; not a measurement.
{"material": "ScZn on 6H-SiC(0001)", "family": "contacts to silicon carbide", "design": {"semiconductor": "6H-SiC", "face": "(0001)", "contact": "ScZn"}, "name": "ScZn on 6H-SiC(0001)", "semiconductor": "6H-SiC", "semiconductor_face": "(0001)", "contact": "ScZn", "contact_structure": "relaxed from COD 1527719", "contact_space_group": "Pm-3m", "spin": "none, so any magnetic order is left out", "terminating_element": null, "segregated_element": null, "method": "Periodic cells of alternating semiconductor and contact, each with two interfaces and its own orientation of the contact, which takes the strain. The learned potential PET-MAD chose each cell's endings and arrangement. Our DFT code then relaxed all but the semiconductor's middle in r²SCAN (PAW, 480 eV). A barrier joins r²SCAN's Fermi level to the bulk's HSE06 band edges through the electrostatic potential in that middle, with spin–orbit coupling in the valence edge. It is the named face's, and the interface energy is the mean of that face's and the opposite one's. The interface energy is against the bulk semiconductor and the strained contact, whose strain energy is the learned potential's, at the chemical potentials given, which are in the middle of any range that is left free, and against the pure element for any added atoms. That with no reservoir has each cell at the potentials that favour it least, of those that the two crystals allow. A relaxation has settled once its forces are under 0.12 eV/Å and the next step promises under 0.03 eV, or once they are under 0.35 eV/Å and two steps have gained under 0.03 eV.", "check_against_measurements": {"summary": "This method failed its comparison with measurements on such contacts. Against 8 published barriers of cleanly laid or reacted contacts on bare 6H-SiC, it was 0.39 eV off (root mean square), and 0.18 eV too high on average. Seven more, on oxygen-covered 3C-SiC, were 0.71 eV too low. Over all 15, the difference between two contacts was 0.51 eV off, which is worse than the 0.41 eV of predicting none, and had the right sign in only 12 of 23 pairs that differ by 0.2 eV or more. Most compounds, and interface energies, are unchecked. The calculated gaps are 0.11 to 0.14 eV under the measured ones in Hara's thesis (Kyoto University). So these values are this method's, and aren't known to be a real contact's.", "properties": {}}, "notes": ["on this polar face the barrier is rough, as the potential's slope in the semiconductor's middle is followed in a straight line to the face", "every interface is clean and at 0 K; the search lets the outer 3 to 4 Å of each crystal mix, which for a reactive metal can take up most or all of the contact, as that may be only 11 Å thick", "the search is short and can miss the lowest arrangement, and the barriers have no image lowering or band bending", "the k-mesh is shifted to leave out the zone's centre, so states at a band's very edge aren't sampled; a negative barrier means that the Fermi level lies in the band, and its size is rough", "VASP supplied the band edges' small steps from the k-mesh to the true extrema, and the spin–orbit shift", "the search could add or remove outer atoms, so the element that meets the contact needn't be the one that usually ends this face"], "electron_barrier_eV": 1.16, "hole_barrier_eV": 1.75, "hse06_band_gap_eV": 2.91, "interface_energy_J_per_m2": 1.52, "interface_energy_with_no_reservoir_J_per_m2": 1.62, "values_are": "means over the cells", "cells_without_a_result": 0, "barrier_standard_error_eV": 0.19, "barrier_standard_error_is": "from the 0.27 eV by which such a contact's cells usually scatter", "chemical_potentials_against_the_elements_eV": {"Si": -0.36, "C": -0.36, "Sc": -0.43, "Zn": -0.43}, "cells": [{"contact_face": "(111)", "contact_strains_percent": [-0.2, -0.2], "area_angstrom2": 57.4, "formula": "C63Sc19Si64Zn20", "electron_barrier_eV": 1.26, "hole_barrier_eV": 1.65, "interface_energy_J_per_m2": 1.53, "rough_electron_barrier_at_the_opposite_face_eV": 0.85, "k_mesh": [4, 4, 1], "largest_force_eV_per_angstrom": 0.066, "relaxation_settled": true, "thickest_mixed_layer_angstrom": 0.2, "contact_atoms": 39, "contact_atoms_over_3.6_angstrom_from_the_semiconductors": 25, "structure_from_the_learned_potential": {"lattice_angstrom": [[-1.538, 7.993, 0.0], [-6.153, -5.329, 0.0], [0.749, 1.432, 35.851]], "species": ["Sc", "Sc", "Sc", "Zn", "Zn", "Zn", "Zn", "Sc", "Sc", "Zn", "Sc", "Sc", "C", "C", "C", "C", "C", "C", "C", "Si", "Si", "Si", "Si", "Si", "Si", "Si", "C", "C", "C", "C", "C", "C", "C", "Si", "Si", "Si", "Si", "Si", "Si", "Si", "C", "C", "C", "C", "C", "C", "C", "Si", "Si", "Si", "Si", "Si", "Si", "Si", "C", "C", "C", "C", "C", "C", "C", "Si", "Si", "Si", "Si", "Si", "Si", "Si", "C", "C", "C", "C", "C", "C", "C", "Si", "Si", "Si", "Si", "Si", "Si", "Si", "C", "C", "C", "C", "C", "C", "C", "Si", "Si", "Si", "Si", "Si", "Si", "Si", "C", "C", "C", "C", "C", "C", "C", "Si", "Si", "Si", "Si", "Si", "Si", "Si", "C", "C", "C", "C", "C", "C", "C", "Si", "Si", "Si", "Si", "Si", "Si", "Si", "C", "C", "C", "C", "C", "C", "C", "Si", "Si", "Si", "Si", "Si", "Si", "Si", "Zn", "Zn", "Sc", "Sc", "Zn", "Si", "Sc", "Zn", "Zn", "Zn", "Sc", "Sc", "Sc", "Zn", "Zn", "Zn", "Sc", "Sc", "Sc", "Zn", "Zn", "Zn", "Sc", "Sc", "Sc", "Zn", "Zn", "Zn"], "cartesian_positions_angstrom": [[-5.772, -3.053, -14.833], [-4.284, 1.526, -14.766], [-2.576, 5.83, -14.75], [-1.647, 0.585, -14.139], [-4.618, 4.15, -13.973], [-6.134, -0.433, -13.75], [-4.523, 2.492, -12.083], [-1.624, 2.851, -12.216], [-7.434, 2.386, -12.225], [-3.062, 5.413, -12.1], [-3.139, 0.02, -11.956], [-4.607, -2.689, -11.931], [-1.561, 0.876, -10.464], [-6.144, 3.53, -10.445], [-6.171, -1.827, -10.441], [-3.1, -1.779, -10.42], [-3.043, 3.573, -10.409], [-4.58, 0.909, -10.357], [-1.542, 6.253, -10.384], [-1.501, 4.478, -9.789], [-4.586, 4.418, -9.754], [-4.681, -0.873, -9.758], [-3.059, 1.807, -9.724], [-6.13, 1.758, -9.752], [-6.189, -3.592, -9.76], [-1.537, -0.893, -9.741], [-4.617, 4.438, -7.878], [-4.624, -0.892, -7.873], [-1.532, 4.442, -7.883], [-3.065, 1.783, -7.85], [-6.155, -3.566, -7.874], [-1.55, -0.883, -7.864], [-6.156, 1.777, -7.864], [-4.618, -2.672, -7.242], [-3.074, 5.327, -7.24], [-3.083, 0.001, -7.232], [-4.615, 2.664, -7.229], [-1.53, 2.671, -7.231], [-1.542, 7.988, -7.229], [-6.159, 0.002, -7.229], [-4.616, -2.665, -5.352], [-6.155, -0.0, -5.344], [-3.081, -0.001, -5.346], [-4.616, 2.665, -5.344], [-0.003, -0.001, -5.344], [-1.535, 2.666, -5.344], [-3.077, 5.328, -5.35], [-6.153, -3.553, -4.717], [-1.538, 4.441, -4.716], [-4.617, -0.889, -4.717], [-6.155, 1.776, -4.716], [-1.541, -0.889, -4.718], [-3.076, 1.776, -4.718], [-4.615, 4.441, -4.718], [-6.153, -3.553, -2.831], [-1.538, 4.441, -2.831], [-4.615, -0.888, -2.831], [-6.153, 1.776, -2.831], [-1.538, -0.888, -2.831], [-3.077, 1.776, -2.831], [-4.615, 4.441, -2.831], [-1.538, 0.888, -2.204], [-3.077, 3.553, -2.204], [-6.153, -1.776, -2.204], [-1.538, 6.217, -2.204], [-3.077, -1.776, -2.204], [-4.615, 0.888, -2.204], [-6.153, 3.553, -2.204], [-1.538, 0.888, -0.317], [-3.077, 3.553, -0.317], [-6.153, -1.776, -0.317], [-1.538, 6.217, -0.317], [-3.077, -1.776, -0.317], [-4.615, 0.888, -0.317], [-6.153, 3.553, -0.317], [-4.615, -2.664, 0.314], [-6.153, 0.0, 0.314], [-3.077, 0.0, 0.314], [-4.615, 2.664, 0.314], [0.0, 0.0, 0.314], [-1.538, 2.664, 0.314], [-3.077, 5.329, 0.314], [-4.615, -2.664, 2.206], [-6.153, 0.0, 2.206], [-3.077, 0.0, 2.206], [-4.615, 2.664, 2.206], [0.0, 0.0, 2.206], [-1.538, 2.664, 2.206], [-3.077, 5.329, 2.206], [-1.538, 0.888, 2.831], [-3.077, 3.553, 2.831], [-6.153, -1.776, 2.831], [-1.538, 6.217, 2.831], [-3.077, -1.776, 2.831], [-4.615, 0.888, 2.831], [-6.153, 3.553, 2.831], [-1.538, 0.883, 4.719], [-3.072, 3.554, 4.727], [-6.156, -1.771, 4.725], [-1.541, 6.214, 4.724], [-3.082, -1.774, 4.72], [-4.611, 0.891, 4.72], [-6.152, 3.552, 4.722], [-6.157, -3.55, 5.336], [-1.537, 4.443, 5.365], [-4.619, -0.881, 5.349], [-6.153, 1.771, 5.339], [-1.544, -0.895, 5.348], [-3.069, 1.775, 5.348], [-4.612, 4.446, 5.341], [-6.162, -3.548, 7.217], [-6.151, 1.771, 7.226], [-4.61, 4.452, 7.23], [-1.548, -0.902, 7.244], [-4.622, -0.876, 7.249], [-3.064, 1.774, 7.242], [-1.535, 4.447, 7.283], [-1.542, 7.995, 7.818], [-4.626, -2.664, 7.838], [-4.612, 2.67, 7.827], [-3.077, -0.002, 7.877], [-1.532, 2.664, 7.889], [-6.149, 0.011, 7.903], [-3.08, 5.324, 7.903], [-1.55, 7.991, 9.676], [-4.648, -2.67, 9.709], [-4.614, 2.681, 9.691], [-3.075, -0.006, 9.784], [-1.536, 2.662, 9.816], [-6.143, 0.022, 9.861], [-3.082, 5.313, 9.863], [-6.164, 1.857, 10.351], [-4.684, 4.437, 10.372], [-6.149, -3.603, 10.404], [-3.108, 1.782, 10.389], [-1.518, -0.869, 10.405], [-4.594, -0.926, 10.427], [-1.515, 4.424, 10.513], [-5.6, 3.301, 12.472], [-0.419, -0.224, 12.533], [-3.208, 5.16, 12.703], [-5.908, 0.397, 12.748], [-4.335, -1.931, 12.712], [-3.54, 1.965, 12.694], [-0.962, 2.563, 12.971], [-2.835, 0.041, 14.137], [-4.653, -4.034, 14.676], [-1.422, 4.623, 14.792], [-3.592, 2.678, 15.234], [-1.916, 7.326, 15.315], [-4.917, -1.455, 15.401], [-5.632, 1.074, 16.337], [-0.877, 2.066, 16.105], [-3.901, 5.406, 16.103], [-2.919, 0.173, 17.262], [-6.029, 3.789, 17.369], [-1.447, 4.609, 17.439], [-1.836, 7.279, 18.188], [-3.503, 2.88, 18.137], [-5.056, -1.586, 18.207], [-5.422, 1.061, 19.21], [-1.009, 1.882, 19.072], [-3.986, 5.623, 19.119], [-2.941, 0.241, 20.857], [-6.096, 3.747, 20.256], [-1.418, 4.604, 20.35]]}, "structure_relaxed_in_r2scan": {"lattice_angstrom": [[-1.538, 7.993, 0.0], [-6.153, -5.329, 0.0], [0.652, 1.447, 35.898]], "species": ["Sc", "Sc", "Sc", "Zn", "Zn", "Zn", "Zn", "Sc", "Sc", "Zn", "Sc", "Sc", "C", "C", "C", "C", "C", "C", "C", "Si", "Si", "Si", "Si", "Si", "Si", "Si", "C", "C", "C", "C", "C", "C", "C", "Si", "Si", "Si", "Si", "Si", "Si", "Si", "C", "C", "C", "C", "C", "C", "C", "Si", "Si", "Si", "Si", "Si", "Si", "Si", "C", "C", "C", "C", "C", "C", "C", "Si", "Si", "Si", "Si", "Si", "Si", "Si", "C", "C", "C", "C", "C", "C", "C", "Si", "Si", "Si", "Si", "Si", "Si", "Si", "C", "C", "C", "C", "C", "C", "C", "Si", "Si", "Si", "Si", "Si", "Si", "Si", "C", "C", "C", "C", "C", "C", "C", "Si", "Si", "Si", "Si", "Si", "Si", "Si", "C", "C", "C", "C", "C", "C", "C", "Si", "Si", "Si", "Si", "Si", "Si", "Si", "C", "C", "C", "C", "C", "C", "C", "Si", "Si", "Si", "Si", "Si", "Si", "Si", "Zn", "Zn", "Sc", "Sc", "Zn", "Si", "Sc", "Zn", "Zn", "Zn", "Sc", "Sc", "Sc", "Zn", "Zn", "Zn", "Sc", "Sc", "Sc", "Zn", "Zn", "Zn", "Sc", "Sc", "Sc", "Zn", "Zn", "Zn"], "cartesian_positions_angstrom": [[-5.678, -3.051, -14.837], [-4.218, 1.576, -14.782], [-2.486, 5.857, -14.79], [-1.576, 0.56, -14.129], [-4.58, 4.239, -14.016], [-6.086, -0.466, -13.816], [-4.371, 2.608, -12.137], [-1.565, 2.866, -12.284], [-7.359, 2.39, -12.233], [-3.026, 5.456, -12.146], [-3.13, 0.051, -11.97], [-4.606, -2.69, -11.897], [-1.571, 0.882, -10.442], [-6.163, 3.542, -10.433], [-6.175, -1.823, -10.427], [-3.103, -1.772, -10.433], [-3.062, 3.553, -10.405], [-4.592, 0.901, -10.363], [-1.56, 6.249, -10.399], [-1.521, 4.466, -9.798], [-4.59, 4.415, -9.757], [-4.686, -0.866, -9.752], [-3.073, 1.794, -9.723], [-6.135, 1.753, -9.763], [-6.202, -3.582, -9.759], [-1.535, -0.887, -9.746], [-4.623, 4.438, -7.878], [-4.629, -0.897, -7.867], [-1.54, 4.441, -7.887], [-3.075, 1.777, -7.845], [-6.165, -3.568, -7.869], [-1.559, -0.886, -7.864], [-6.161, 1.776, -7.87], [-4.626, -2.673, -7.242], [-3.078, 5.325, -7.244], [-3.089, -0.002, -7.229], [-4.622, 2.66, -7.233], [-1.539, 2.669, -7.232], [-1.547, 7.986, -7.232], [-6.166, -0.001, -7.235], [-4.619, -2.668, -5.349], [-6.157, -0.001, -5.345], [-3.084, -0.002, -5.34], [-4.62, 2.664, -5.344], [-0.006, -0.004, -5.343], [-1.538, 2.666, -5.342], [-3.08, 5.326, -5.35], [-6.156, -3.555, -4.716], [-1.541, 4.44, -4.715], [-4.62, -0.891, -4.716], [-6.157, 1.775, -4.715], [-1.543, -0.891, -4.716], [-3.079, 1.776, -4.717], [-4.618, 4.44, -4.717], [-6.153, -3.553, -2.831], [-1.538, 4.441, -2.831], [-4.615, -0.888, -2.831], [-6.153, 1.776, -2.831], [-1.538, -0.888, -2.831], [-3.077, 1.776, -2.831], [-4.615, 4.441, -2.831], [-1.538, 0.888, -2.204], [-3.077, 3.553, -2.204], [-6.153, -1.776, -2.204], [-1.538, 6.217, -2.204], [-3.077, -1.776, -2.204], [-4.615, 0.888, -2.204], [-6.153, 3.553, -2.204], [-1.538, 0.888, -0.317], [-3.077, 3.553, -0.317], [-6.153, -1.776, -0.317], [-1.538, 6.217, -0.317], [-3.077, -1.776, -0.317], [-4.615, 0.888, -0.317], [-6.153, 3.553, -0.317], [-4.615, -2.664, 0.314], [-6.153, 0.0, 0.314], [-3.077, 0.0, 0.314], [-4.615, 2.664, 0.314], [0.0, 0.0, 0.314], [-1.538, 2.664, 0.314], [-3.077, 5.329, 0.314], [-4.615, -2.664, 2.206], [-6.153, 0.0, 2.206], [-3.077, 0.0, 2.206], [-4.615, 2.664, 2.206], [0.0, 0.0, 2.206], [-1.538, 2.664, 2.206], [-3.077, 5.329, 2.206], [-1.538, 0.888, 2.831], [-3.077, 3.553, 2.831], [-6.153, -1.776, 2.831], [-1.538, 6.217, 2.831], [-3.077, -1.776, 2.831], [-4.615, 0.888, 2.831], [-6.153, 3.553, 2.831], [-1.537, 0.878, 4.714], [-3.071, 3.55, 4.723], [-6.154, -1.775, 4.721], [-1.541, 6.211, 4.719], [-3.081, -1.779, 4.716], [-4.613, 0.884, 4.715], [-6.151, 3.548, 4.717], [-6.155, -3.556, 5.335], [-1.536, 4.44, 5.361], [-4.616, -0.887, 5.352], [-6.153, 1.766, 5.338], [-1.544, -0.901, 5.347], [-3.07, 1.768, 5.342], [-4.611, 4.44, 5.341], [-6.16, -3.559, 7.209], [-6.153, 1.761, 7.218], [-4.611, 4.44, 7.225], [-1.545, -0.911, 7.24], [-4.617, -0.89, 7.249], [-3.066, 1.762, 7.226], [-1.532, 4.439, 7.272], [-1.542, 7.987, 7.826], [-4.628, -2.679, 7.846], [-4.611, 2.656, 7.818], [-3.071, -0.012, 7.883], [-1.532, 2.652, 7.876], [-6.144, 0.002, 7.903], [-3.079, 5.31, 7.902], [-1.546, 7.98, 9.681], [-4.649, -2.694, 9.718], [-4.613, 2.654, 9.675], [-3.066, -0.022, 9.794], [-1.544, 2.642, 9.776], [-6.132, 0.002, 9.856], [-3.081, 5.293, 9.854], [-6.164, 1.844, 10.353], [-4.685, 4.402, 10.368], [-6.169, -3.604, 10.437], [-3.104, 1.771, 10.375], [-1.506, -0.893, 10.416], [-4.582, -0.955, 10.442], [-1.504, 4.394, 10.499], [-5.701, 3.291, 12.478], [-0.505, -0.298, 12.592], [-3.179, 5.099, 12.674], [-5.937, 0.347, 12.7], [-4.324, -1.881, 12.772], [-3.561, 2.049, 12.682], [-0.877, 2.488, 13.131], [-2.824, 0.109, 14.101], [-4.559, -3.935, 14.712], [-1.411, 4.714, 14.811], [-3.579, 2.678, 15.266], [-1.922, 7.407, 15.377], [-4.899, -1.352, 15.448], [-5.681, 1.137, 16.394], [-0.819, 2.16, 16.179], [-3.899, 5.386, 16.067], [-2.922, 0.246, 17.343], [-6.022, 3.858, 17.401], [-1.477, 4.656, 17.49], [-1.808, 7.348, 18.233], [-3.511, 2.94, 18.176], [-5.103, -1.552, 18.251], [-5.428, 1.081, 19.226], [-1.024, 1.94, 19.096], [-3.983, 5.676, 19.101], [-2.944, 0.291, 20.817], [-6.139, 3.795, 20.227], [-1.42, 4.633, 20.362]]}}, {"contact_face": "(111)", "contact_strains_percent": [-2.0, -2.0], "area_angstrom2": 73.8, "formula": "C81Sc27Si81Zn25", "electron_barrier_eV": 1.06, "hole_barrier_eV": 1.85, "interface_energy_J_per_m2": 1.5, "rough_electron_barrier_at_the_opposite_face_eV": 0.98, "k_mesh": [4, 4, 1], "largest_force_eV_per_angstrom": 0.088, "relaxation_settled": true, "thickest_mixed_layer_angstrom": 0.0, "contact_atoms": 52, "contact_atoms_over_3.6_angstrom_from_the_semiconductors": 36, "structure_from_the_learned_potential": {"lattice_angstrom": [[9.23, 0.0, 0.0], [-4.615, 7.993, 0.0], [4.866, -0.685, 35.993]], "species": ["Sc", "Sc", "Sc", "Sc", "Zn", "Zn", "Zn", "Zn", "Sc", "Sc", "Sc", "Zn", "Zn", "Sc", "Sc", "C", "C", "C", "C", "C", "C", "C", "C", "C", "Si", "Si", "Si", "Si", "Si", "Si", "Si", "Si", "Si", "C", "C", "C", "C", "C", "C", "C", "C", "C", "Si", "Si", "Si", "Si", "Si", "Si", "Si", "Si", "Si", "C", "C", "C", "C", "C", "C", "C", "C", "C", "Si", "Si", "Si", "Si", "Si", "Si", "Si", "Si", "Si", "C", "C", "C", "C", "C", "C", "C", "C", "C", "Si", "Si", "Si", "Si", "Si", "Si", "Si", "Si", "Si", "C", "C", "C", "C", "C", "C", "C", "C", "C", "Si", "Si", "Si", "Si", "Si", "Si", "Si", "Si", "Si", "C", "C", "C", "C", "C", "C", "C", "C", "C", "Si", "Si", "Si", "Si", "Si", "Si", "Si", "Si", "Si", "C", "C", "C", "C", "C", "C", "C", "C", "C", "Si", "Si", "Si", "Si", "Si", "Si", "Si", "Si", "Si", "C", "C", "C", "C", "C", "C", "C", "C", "C", "Si", "Si", "Si", "Si", "Si", "Si", "Si", "Si", "Si", "C", "C", "C", "C", "C", "C", "C", "C", "C", "Si", "Si", "Si", "Si", "Si", "Si", "Si", "Si", "Si", "Sc", "Sc", "Sc", "Zn", "Zn", "Zn", "Sc", "Sc", "Sc", "Zn", "Zn", "Zn", "Zn", "Sc", "Sc", "Sc", "Sc", "Zn", "Zn", "Zn", "Zn", "Sc", "Sc", "Sc", "Sc", "Zn", "Zn", "Zn", "Zn", "Sc", "Sc", "Sc", "Sc", "Zn", "Zn", "Zn", "Zn"], "cartesian_positions_angstrom": [[5.816, 1.522, -14.832], [1.319, 1.67, -14.786], [-0.931, 5.485, -14.726], [3.62, 5.604, -14.721], [8.153, 0.41, -14.178], [5.927, 4.094, -14.165], [1.387, 4.292, -13.872], [3.558, 0.168, -13.83], [-1.429, 2.712, -12.232], [4.264, 2.588, -12.181], [1.394, 7.751, -12.166], [2.971, 5.165, -12.054], [-0.082, 5.2, -12.005], [-2.981, 5.403, -11.884], [0.131, 0.006, -11.866], [7.696, 0.874, -10.495], [4.626, 0.891, -10.479], [6.156, 3.559, -10.472], [1.514, 6.194, -10.426], [3.09, 3.562, -10.411], [-0.047, 3.562, -10.392], [4.653, 6.231, -10.381], [1.511, 0.875, -10.366], [-1.553, 6.179, -10.322], [6.151, 1.773, -9.809], [3.046, 1.743, -9.809], [1.519, 4.401, -9.789], [-0.047, 7.114, -9.777], [3.066, 7.084, -9.765], [0.011, 1.81, -9.76], [4.608, 4.435, -9.741], [-1.536, 4.419, -9.682], [-3.027, 7.134, -9.675], [6.16, 1.777, -7.901], [1.534, 4.435, -7.889], [3.082, 1.778, -7.895], [3.074, 7.107, -7.883], [0.003, 7.112, -7.879], [4.625, 4.441, -7.864], [-0.013, 1.777, -7.87], [-1.553, 4.43, -7.821], [-3.075, 7.104, -7.817], [4.618, 2.658, -7.251], [6.151, 0.006, -7.249], [1.54, 2.663, -7.246], [3.07, 5.322, -7.245], [0.003, 5.329, -7.237], [9.224, 0.005, -7.23], [3.086, 0.01, -7.226], [7.684, 2.654, -7.222], [6.15, 5.326, -7.204], [-0.005, 0.001, -5.344], [7.688, 2.66, -5.338], [6.15, 5.328, -5.328], [-1.536, 7.996, -5.341], [1.538, 2.662, -5.352], [-0.0, 5.33, -5.346], [1.538, 7.995, -5.354], [4.616, 2.662, -5.355], [3.074, 5.328, -5.353], [3.074, 7.105, -4.72], [6.151, 1.774, -4.717], [4.611, 4.438, -4.718], [-3.078, 7.108, -4.716], [-0.001, 1.776, -4.717], [-1.538, 4.439, -4.715], [0.002, 7.106, -4.718], [3.077, 1.778, -4.719], [1.537, 4.44, -4.721], [3.077, 7.105, -2.831], [6.153, 1.776, -2.831], [4.615, 4.441, -2.831], [-3.077, 7.105, -2.831], [0.0, 1.776, -2.831], [-1.538, 4.441, -2.831], [0.0, 7.105, -2.831], [3.077, 1.776, -2.831], [1.538, 4.441, -2.831], [1.538, 6.217, -2.204], [4.615, 0.888, -2.204], [3.077, 3.553, -2.204], [4.615, 6.217, -2.204], [7.692, 0.888, -2.204], [6.153, 3.553, -2.204], [-1.538, 6.217, -2.204], [1.538, 0.888, -2.204], [0.0, 3.553, -2.204], [1.538, 6.217, -0.317], [4.615, 0.888, -0.317], [3.077, 3.553, -0.317], [4.615, 6.217, -0.317], [7.692, 0.888, -0.317], [6.153, 3.553, -0.317], [-1.538, 6.217, -0.317], [1.538, 0.888, -0.317], [0.0, 3.553, -0.317], [0.0, 0.0, 0.314], [7.692, 2.664, 0.314], [6.153, 5.329, 0.314], [-1.538, 7.993, 0.314], [1.538, 2.664, 0.314], [0.0, 5.329, 0.314], [1.538, 7.993, 0.314], [4.615, 2.664, 0.314], [3.077, 5.329, 0.314], [0.0, 0.0, 2.206], [7.692, 2.664, 2.206], [6.153, 5.329, 2.206], [-1.538, 7.993, 2.206], [1.538, 2.664, 2.206], [0.0, 5.329, 2.206], [1.538, 7.993, 2.206], [4.615, 2.664, 2.206], [3.077, 5.329, 2.206], [1.538, 6.217, 2.831], [4.615, 0.888, 2.831], [3.077, 3.553, 2.831], [4.615, 6.217, 2.831], [7.692, 0.888, 2.831], [6.153, 3.553, 2.831], [-1.538, 6.217, 2.831], [1.538, 0.888, 2.831], [0.0, 3.553, 2.831], [1.538, 6.218, 4.721], [4.615, 0.892, 4.724], [3.079, 3.552, 4.724], [4.618, 6.216, 4.724], [7.692, 0.892, 4.724], [6.154, 3.554, 4.721], [-1.542, 6.217, 4.724], [1.539, 0.889, 4.729], [-0.003, 3.551, 4.724], [3.08, 7.108, 5.336], [6.153, 1.782, 5.347], [4.619, 4.439, 5.347], [-3.077, 7.106, 5.353], [-0.0, 1.777, 5.353], [-1.542, 4.439, 5.347], [-0.004, 7.108, 5.337], [3.077, 1.777, 5.353], [1.538, 4.437, 5.336], [-0.007, 7.111, 7.223], [1.538, 4.434, 7.222], [3.084, 7.111, 7.223], [6.153, 1.783, 7.248], [4.62, 4.44, 7.249], [-1.543, 4.439, 7.249], [0.003, 1.777, 7.258], [-3.076, 7.11, 7.259], [3.074, 1.776, 7.259], [0.007, 5.335, 7.831], [3.07, 5.334, 7.831], [1.538, 7.986, 7.832], [-1.532, 2.662, 7.877], [4.609, 2.663, 7.878], [-3.076, 5.338, 7.878], [1.538, 2.67, 7.88], [-1.536, 7.994, 7.881], [4.612, 7.994, 7.879], [0.015, 5.34, 9.706], [3.058, 5.34, 9.706], [1.536, 7.974, 9.708], [-1.523, 2.656, 9.796], [-3.078, 5.351, 9.797], [4.596, 2.656, 9.798], [1.536, 2.67, 9.809], [4.608, 7.992, 9.807], [-1.537, 7.993, 9.81], [4.585, 4.46, 10.353], [6.153, 1.743, 10.354], [-1.51, 4.459, 10.355], [1.536, 4.465, 10.393], [3.056, 7.094, 10.393], [0.017, 7.094, 10.396], [0.018, 1.764, 10.449], [3.054, 1.766, 10.45], [-3.079, 7.131, 10.451], [4.66, 2.689, 12.429], [6.157, 5.284, 12.433], [7.657, 2.687, 12.435], [3.145, 5.292, 12.406], [-0.067, 5.285, 12.414], [6.159, 0.079, 12.409], [1.543, 2.89, 12.84], [-1.338, 7.879, 12.844], [4.417, 7.875, 12.854], [1.533, 6.209, 14.308], [-0.63, 2.146, 14.809], [3.718, 2.133, 14.794], [-3.068, 6.364, 14.808], [3.811, 4.913, 15.181], [-0.728, 4.901, 15.207], [6.173, 0.833, 15.182], [1.54, 0.88, 15.554], [3.874, 7.556, 16.32], [6.152, 3.546, 15.032], [-0.777, 7.571, 16.213], [1.551, 3.521, 16.225], [3.983, 2.293, 17.415], [1.537, 6.211, 17.236], [-0.866, 2.272, 17.45], [-3.065, 6.101, 17.445], [6.178, 0.849, 18.203], [3.838, 4.921, 18.193], [1.541, 0.893, 18.353], [-0.751, 4.883, 18.265], [1.57, 3.687, 19.171], [-0.651, 7.495, 19.156], [6.157, 3.55, 19.291], [3.721, 7.464, 19.312], [3.76, 2.148, 20.362], [1.599, 6.25, 21.379], [-0.704, 2.275, 20.382], [-3.039, 6.226, 20.393]]}, "structure_relaxed_in_r2scan": {"lattice_angstrom": [[9.23, 0.0, 0.0], [-4.615, 7.993, 0.0], [4.94, -0.66, 36.062]], "species": ["Sc", "Sc", "Sc", "Sc", "Zn", "Zn", "Zn", "Zn", "Sc", "Sc", "Sc", "Zn", "Zn", "Sc", "Sc", "C", "C", "C", "C", "C", "C", "C", "C", "C", "Si", "Si", "Si", "Si", "Si", "Si", "Si", "Si", "Si", "C", "C", "C", "C", "C", "C", "C", "C", "C", "Si", "Si", "Si", "Si", "Si", "Si", "Si", "Si", "Si", "C", "C", "C", "C", "C", "C", "C", "C", "C", "Si", "Si", "Si", "Si", "Si", "Si", "Si", "Si", "Si", "C", "C", "C", "C", "C", "C", "C", "C", "C", "Si", "Si", "Si", "Si", "Si", "Si", "Si", "Si", "Si", "C", "C", "C", "C", "C", "C", "C", "C", "C", "Si", "Si", "Si", "Si", "Si", "Si", "Si", "Si", "Si", "C", "C", "C", "C", "C", "C", "C", "C", "C", "Si", "Si", "Si", "Si", "Si", "Si", "Si", "Si", "Si", "C", "C", "C", "C", "C", "C", "C", "C", "C", "Si", "Si", "Si", "Si", "Si", "Si", "Si", "Si", "Si", "C", "C", "C", "C", "C", "C", "C", "C", "C", "Si", "Si", "Si", "Si", "Si", "Si", "Si", "Si", "Si", "C", "C", "C", "C", "C", "C", "C", "C", "C", "Si", "Si", "Si", "Si", "Si", "Si", "Si", "Si", "Si", "Sc", "Sc", "Sc", "Zn", "Zn", "Zn", "Sc", "Sc", "Sc", "Zn", "Zn", "Zn", "Zn", "Sc", "Sc", "Sc", "Sc", "Zn", "Zn", "Zn", "Zn", "Sc", "Sc", "Sc", "Sc", "Zn", "Zn", "Zn", "Zn", "Sc", "Sc", "Sc", "Sc", "Zn", "Zn", "Zn", "Zn"], "cartesian_positions_angstrom": [[5.753, 1.483, -14.856], [1.241, 1.61, -14.892], [-0.977, 5.469, -14.759], [3.58, 5.59, -14.759], [8.092, 0.378, -14.161], [5.863, 4.063, -14.16], [1.352, 4.235, -14.015], [3.533, 0.193, -13.891], [-1.494, 2.664, -12.286], [4.32, 2.558, -12.142], [1.365, 7.782, -12.132], [2.842, 5.084, -12.107], [-0.055, 5.047, -12.083], [-2.961, 5.4, -11.881], [0.141, 0.022, -11.856], [7.702, 0.878, -10.487], [4.632, 0.89, -10.462], [6.158, 3.558, -10.463], [1.536, 6.2, -10.43], [3.093, 3.578, -10.427], [-0.042, 3.567, -10.393], [4.672, 6.243, -10.391], [1.515, 0.878, -10.362], [-1.548, 6.183, -10.325], [6.157, 1.775, -9.805], [3.044, 1.752, -9.811], [1.522, 4.411, -9.782], [-0.041, 7.104, -9.78], [3.08, 7.088, -9.769], [0.02, 1.817, -9.76], [4.608, 4.444, -9.752], [-1.528, 4.426, -9.691], [-3.019, 7.138, -9.674], [6.166, 1.781, -7.896], [1.538, 4.44, -7.884], [3.085, 1.783, -7.897], [3.083, 7.11, -7.883], [0.008, 7.112, -7.881], [4.628, 4.448, -7.87], [-0.01, 1.783, -7.867], [-1.55, 4.434, -7.824], [-3.069, 7.111, -7.813], [4.621, 2.664, -7.255], [6.155, 0.007, -7.252], [1.543, 2.667, -7.248], [3.075, 5.328, -7.248], [0.004, 5.332, -7.239], [9.23, 0.01, -7.23], [3.091, 0.014, -7.229], [7.688, 2.661, -7.221], [6.154, 5.332, -7.208], [-0.003, 0.004, -5.341], [7.69, 2.662, -5.335], [6.152, 5.33, -5.328], [-1.532, 8.0, -5.34], [1.54, 2.664, -5.351], [0.001, 5.332, -5.346], [1.541, 7.997, -5.354], [4.618, 2.666, -5.356], [3.078, 5.331, -5.352], [3.076, 7.107, -4.719], [6.153, 1.776, -4.717], [4.614, 4.44, -4.717], [-3.076, 7.109, -4.716], [0.001, 1.778, -4.715], [-1.537, 4.441, -4.714], [0.005, 7.108, -4.718], [3.08, 1.781, -4.718], [1.539, 4.442, -4.721], [3.077, 7.105, -2.831], [6.153, 1.776, -2.831], [4.615, 4.441, -2.831], [-3.077, 7.105, -2.831], [0.0, 1.776, -2.831], [-1.538, 4.441, -2.831], [0.0, 7.105, -2.831], [3.077, 1.776, -2.831], [1.538, 4.441, -2.831], [1.538, 6.217, -2.204], [4.615, 0.888, -2.204], [3.077, 3.553, -2.204], [4.615, 6.217, -2.204], [7.692, 0.888, -2.204], [6.153, 3.553, -2.204], [-1.538, 6.217, -2.204], [1.538, 0.888, -2.204], [0.0, 3.553, -2.204], [1.538, 6.217, -0.317], [4.615, 0.888, -0.317], [3.077, 3.553, -0.317], [4.615, 6.217, -0.317], [7.692, 0.888, -0.317], [6.153, 3.553, -0.317], [-1.538, 6.217, -0.317], [1.538, 0.888, -0.317], [0.0, 3.553, -0.317], [0.0, 0.0, 0.314], [7.692, 2.664, 0.314], [6.153, 5.329, 0.314], [-1.538, 7.993, 0.314], [1.538, 2.664, 0.314], [0.0, 5.329, 0.314], [1.538, 7.993, 0.314], [4.615, 2.664, 0.314], [3.077, 5.329, 0.314], [0.0, 0.0, 2.206], [7.692, 2.664, 2.206], [6.153, 5.329, 2.206], [-1.538, 7.993, 2.206], [1.538, 2.664, 2.206], [0.0, 5.329, 2.206], [1.538, 7.993, 2.206], [4.615, 2.664, 2.206], [3.077, 5.329, 2.206], [1.538, 6.217, 2.831], [4.615, 0.888, 2.831], [3.077, 3.553, 2.831], [4.615, 6.217, 2.831], [7.692, 0.888, 2.831], [6.153, 3.553, 2.831], [-1.538, 6.217, 2.831], [1.538, 0.888, 2.831], [0.0, 3.553, 2.831], [1.538, 6.217, 4.715], [4.615, 0.891, 4.72], [3.079, 3.553, 4.72], [4.616, 6.216, 4.72], [7.69, 0.891, 4.72], [6.153, 3.553, 4.722], [-1.54, 6.216, 4.719], [1.538, 0.889, 4.722], [-0.003, 3.553, 4.72], [3.078, 7.107, 5.337], [6.153, 1.78, 5.351], [4.618, 4.44, 5.352], [-3.077, 7.105, 5.346], [-0.001, 1.778, 5.346], [-1.542, 4.44, 5.352], [-0.002, 7.107, 5.337], [3.077, 1.777, 5.347], [1.538, 4.439, 5.338], [-0.004, 7.107, 7.217], [1.538, 4.438, 7.217], [3.079, 7.108, 7.216], [6.152, 1.781, 7.252], [4.618, 4.44, 7.254], [-1.542, 4.441, 7.253], [-0.001, 1.777, 7.238], [-3.077, 7.107, 7.238], [3.075, 1.777, 7.24], [0.01, 5.336, 7.847], [3.065, 5.337, 7.846], [1.538, 7.981, 7.845], [-1.53, 2.661, 7.882], [4.604, 2.66, 7.883], [-3.077, 5.343, 7.886], [1.536, 2.669, 7.864], [-1.536, 7.992, 7.863], [4.612, 7.993, 7.862], [0.019, 5.342, 9.723], [3.058, 5.342, 9.72], [1.538, 7.972, 9.72], [-1.52, 2.655, 9.798], [-3.077, 5.36, 9.804], [4.591, 2.654, 9.8], [1.535, 2.666, 9.764], [4.613, 7.996, 9.758], [-1.538, 7.994, 9.762], [4.585, 4.461, 10.361], [6.152, 1.742, 10.36], [-1.508, 4.46, 10.366], [1.539, 4.442, 10.433], [3.079, 7.107, 10.433], [0.0, 7.106, 10.435], [0.036, 1.752, 10.434], [3.03, 1.75, 10.436], [-3.079, 7.166, 10.445], [4.637, 2.673, 12.4], [6.15, 5.307, 12.408], [7.655, 2.671, 12.413], [3.17, 5.257, 12.524], [-0.12, 5.246, 12.535], [6.149, 0.11, 12.518], [1.537, 2.85, 12.9], [-1.34, 7.878, 12.96], [4.416, 7.878, 12.949], [1.522, 6.204, 14.407], [-0.645, 2.166, 14.837], [3.718, 2.154, 14.823], [-3.083, 6.349, 14.836], [3.8, 4.926, 15.326], [-0.74, 4.916, 15.364], [6.164, 0.833, 15.299], [1.531, 0.884, 15.607], [3.865, 7.566, 16.321], [6.142, 3.551, 15.19], [-0.774, 7.581, 16.235], [1.547, 3.526, 16.229], [3.944, 2.284, 17.474], [1.536, 6.208, 17.347], [-0.825, 2.263, 17.524], [-3.069, 6.13, 17.504], [6.173, 0.856, 18.252], [3.856, 4.904, 18.303], [1.553, 0.896, 18.395], [-0.761, 4.884, 18.353], [1.564, 3.674, 19.208], [-0.637, 7.491, 19.193], [6.165, 3.541, 19.253], [3.737, 7.48, 19.314], [3.77, 2.152, 20.411], [1.638, 6.243, 21.384], [-0.708, 2.283, 20.482], [-3.012, 6.198, 20.435]]}}], "notes_on_the_results": {"notes": ["the search could add or remove atoms at the chemical potentials given, as if from a reservoir, and the interface energy includes what that gained; had the two crystals been their only source, with pure elements left over, the same cells would give 1.62 J/m², or less if those elements reacted in turn"]}, "run_times": ["structure search with the learned potential PET-MAD, 2 runs (166 to 214 atoms): 613 to 1,252 s each on 16 vCPUs (AMD EPYC, Intel Xeon).", "r²SCAN relaxation in our DFT code, 2 runs (166 to 214 atoms): 175 to 184 s each on 16 vCPUs (AMD EPYC, Intel Xeon).", "r²SCAN single point in our DFT code (166 atoms): 356 s on 16 vCPUs (AMD EPYC).", "r²SCAN single point in our DFT code (214 atoms): 407 s on 16 vCPUs (AMD EPYC)."]}